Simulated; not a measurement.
{"formula": "CsAgAu2Se2", "space_group": "C2/m", "property": "spin–orbit splittings at the band edges", "method": {"name": "r²SCAN with spin–orbit coupling", "program": "dft", "known_error": "In our tests on 11 semiconductors with no atom heavier than tellurium, r²SCAN's split-off energies were typically 5% under the measured ones (in Carrier and Wei, arXiv:cond-mat/0403409), while its gaps are usually too narrow, and its spin splittings have had only one test against measurement (Sakano et al., arXiv:1205.3005)."}, "notes": ["The bands, and so the gap, were made self-consistent with spin–orbit coupling, with no atom moved.", "The crystal has an inversion, which with time reversal keeps every level twofold, so no band's spins are split.", "Coordinates of k are in the reciprocal axes of the conventional cell.", "The remaining notes are on the crystal's structure and ground state.", "r²SCAN+rVV10 puts Cu's and Ag's filled d levels too high, so such a compound's gap is typically 0.6 to 1.1 eV too narrow, and can close.", "With spin–orbit coupling a gap in r²SCAN+rVV10 is usually too narrow, so it needn't be nearer the real one than the gap without."], "structure": {"cell": {"a": 10.28, "b": 6.399, "c": 5.425, "beta": 93.93}, "sites": [["Cs", "2a", 0, 0, 0], ["Ag", "2d", 0, 0.5, 0.5], ["Au", "4f", 0.25, 0.25, 0.5], ["Se", "4i", 0.3309, 0, 0.8157]], "relaxed_in": "r²SCAN+rVV10", "starting_structure": "a guess, made by putting other elements into another crystal's structure, and relaxing or resizing it with learned potentials"}, "values": {"r²SCAN_gap_without_the_coupling_eV": 1.72, "r²SCAN_gap_with_the_coupling_eV": 1.6, "valence_top_at": "zone-boundary point k = (0, 0, 0.5)", "conduction_bottom_at": "zone-boundary point k = (1, 0, 0)", "valence_spin_splitting_meV": 0, "valence_spin_splitting_coefficient_α_eV_Å": 0, "conduction_spin_splitting_meV": 0, "conduction_spin_splitting_coefficient_α_eV_Å": 0}, "ground_state": {"method": "r²SCAN+rVV10", "program": "dft", "energy_above_hull_meV_per_atom": 10, "magnetic_order": "none"}, "notes_on_the_results": {"notes": ["Without the coupling, neither edge is a threefold level that lies clear of the other bands, so no split-off energy is given."]}, "run_times": {"this_property": ["r²SCAN single point, 2 runs (6 atoms): 11 s (50 k-points) and 24 s (216 k-points) on 4 vCPUs (Intel Xeon).", "r²SCAN single point with band energies, 2 runs (6 atoms, 50 k-points): 11 s (bands at 20 k-points) and 29 s (bands at 102 k-points) on 4 vCPUs (Intel Xeon).", "r²SCAN+SOC single point with band energies (6 atoms, 50 k-points, with a search for the band edges over many further k-points): 12 s on 16 vCPUs (Intel Xeon).", "Together these used 8.2 vCPU-minutes."]}}